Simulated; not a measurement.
{"formula": "FeUSe3", "space_group": "Cmcm", "property": "magnetic ordering temperature, exchange couplings and magnons", "method": {"name": "r²SCAN fit to collinear orders' energies, with a classical Monte Carlo", "program": "The DFT code and UppASD 6.0.2", "known_error": "On insulators in our tests, it came within a quarter of the measured ordering temperature for 8 of 17, and was mostly too high."}, "notes": ["These values belong to the calculated collinear order, which may well not be the real one, and another order would have others.", "The couplings are from the energies of collinear orders, with the relaxed crystal held. 20 runs were made, in cells of up to 20 atoms. The k-meshes have 48 to 96 points.", "The Curie–Weiss temperature is much rougher than an ordering temperature, and can have the wrong sign where couplings compete.", "For Cr, Mn, Fe and Ni, r²SCAN's couplings are about 1.2 to 2.2 times too strong (judging by Alaei et al., arXiv:2504.15764). Classical spins order too low, which partly hides that in the temperature.", "The remaining notes are on the crystal's structure and ground state.", "A partly filled 5f shell has several states in r²SCAN, and a calculation can end in one that is up to 0.1 eV per atom above the lowest, with another gap and another ranking of the magnetic orders.", "The ground state's moments on uranium are the spins alone, without the orbital moments that spin–orbit coupling brings. The real moments on uranium, and their order, may be quite different, or they may vanish.", "r²SCAN puts the filled 5f levels of uranium too high and the empty ones too low, so the real gap may be much wider than r²SCAN's.", "r²SCAN can choose the wrong magnetic order, or give one to a crystal that really has none."], "caution": "Some of these results are doubtful; see the notes after them.", "structure": {"cell": {"a": 3.962, "b": 12.073, "c": 9.196}, "sites": [["Fe", "4a", 0, 0, 0], ["U", "4c", 0, 0.2408, 0.25], ["Se", "4c", 0, 0.9165, 0.25], ["Se", "8f", 0, 0.3603, 0.5556]], "relaxed_in": "r²SCAN", "starting_structure": "a calculated one from the Materials Project"}, "values": {"neel_temperature_K": null}, "ground_state": {"method": "r²SCAN", "program": "dft", "energy_above_hull_meV_per_atom": 34, "magnetic_order": "antiferromagnetic"}, "notes_on_the_results": {"notes": ["Those differ slightly, which adds to the error of any difference between the runs, and can by itself fail a check.", "The fit is too poor for any of the figures below to be given as a value. Such a misfit comes from couplings of more than two spins, from orbitals that are filled differently in different orders, or from longer couplings than could be fitted.", "They are fitted to E = −Σ J e·e over pairs of unit vectors, so a positive J favours parallel spins. There are 7 couplings, out to 5.4 Å, which take in those of longer bonds. Of the couplings, 2 are too small to tell from none, and taken as none. The fit misses the energies by 5.2 meV per spin, where those energies span 54 meV per spin. The spins are Fe 4.0 and U 2.0 μB, by the orders' net moments. Spin–orbit coupling is left out, and the functional describes the f moments of U badly, so what follows may be far from the truth.", "The chief couplings in meV, each with the first atom's number of such neighbours and how their spins lie: Fe–U −5.5 (2 at 3.71 Å, half opposed), +4.0 (4 at 5.42 Å, half opposed); Fe–Fe −8.9 (2 at 3.96 Å, opposed), −33.4 (2 at 4.60 Å, opposed); U–U −3.4 (4 at 5.01 Å, half opposed).", "All of one atom's couplings add up to: Fe +84.6, U 0.00 meV. In such a sum each counts as positive where it favours this order. In the model, parallel spins lie 43 meV per spin above this order, with the structure held.", "Cooled in UppASD, the model ends in a spiral or canted state, 3.4 meV per spin below this order. That gain is 13.8% of the cooled state's energy. In that state the Fe–U pairs at 5.42 Å that are opposed in this order have a mean cosine of +0.03, and the Fe–U pairs at 5.42 Å that are parallel in this order have a mean cosine of +0.03. The gain is under twice what the fit misses its own energies by, so it doesn't show which state is really lower.", "In a classical Monte Carlo (UppASD) the cooled state orders at 107 K, against 327 K in mean field. That state isn't the collinear order that was calculated. In one direction its order has next to no stiffness, since its layers or chains are hardly coupled or since couplings cancel, and a lone layer or chain of such spins never quite orders. So the Monte Carlo's figure is only an estimate: the temperature at which the order spreads across the finite sample that was simulated, or across one of its layers. Whether and where the real crystal orders would depend on its anisotropy and on quantum fluctuations, which are left out. The Curie–Weiss temperature is −256 K for these classical spins.", "With the same couplings, quantum spins that all had one S would have mean-field and Curie–Weiss temperatures (S + 1)/S times as large as these classical ones. But the model's moments differ in size, and if the real spins do too, no such factor holds.", "The remaining notes are on the crystal's structure and ground state.", "The ground state's band edges weren't searched for again with spin–orbit coupling, so its gap with that may be too wide."]}, "run_times": {"this_property": ["r²SCAN single point, 10 runs (20 atoms, 48 k-points, spin-polarised): 16 to 59 s each on 16 vCPUs (AMD EPYC), summing to 5.7 min.", "r²SCAN single point, 8 runs (spin-polarised): from 26 s (10 atoms, 96 k-points) to 2.2 min (20 atoms, 48 k-points) on 4 vCPUs, summing to 8.0 min.", "r²SCAN single point, 2 runs (20 atoms, 48 k-points, spin-polarised): 93 s to 3.4 min each on 4 vCPUs.", "UppASD, classical Heisenberg Monte Carlo temperature scan with the model's ground state (8 spins and 40 couplings per cell, supercells of some thousands of spins): 64 s on 16 vCPUs (AMD EPYC).", "Together these used 2.7 vCPU-hours."]}}